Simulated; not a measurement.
{"formula": "CaH2", "space_group": "Pnma", "property": "infrared spectrum", "method": {"name": "r²SCAN, from the harmonic vibrations at Γ and the Born charges", "program": "our DFT code", "known_error": "In our tests of r²SCAN on 200 measured infrared and Raman lines of 41 crystals, half of the frequencies were within 1.6% and nine in ten within 7%, soft ones worst, but no intensity was compared with a measurement."}, "notes": ["By symmetry, the optical modes are 6Ag + 3B1g + 6B2g + 3B3g, seen in Raman spectra alone; 5B1u + 2B2u + 5B3u, seen in infrared spectra alone; and 3Au, seen in neither.", "Only a few kinds of bond are examined in naming a mode's motion, so it may also stretch others.", "The lines are at their harmonic, transverse frequencies. Stability away from Γ wasn't calculated. Intensities are areas, averaged over directions and for a mole of the formula as it's written. A relative one has the largest as 100, and is null where symmetry forbids the line. Brackets give the direction of the field that is absorbed. Only the main shares of the kinetic energy are given.", "The remaining notes are on the crystal's structure and ground state.", "The gap in r²SCAN is typically 20 to 30% too narrow, by our tests."], "caution": "Some of these results are doubtful; see the notes after them.", "structure": {"cell": {"a": 5.888, "b": 3.555, "c": 6.759}, "sites": [["Ca", "4c", 0.2392, 0.25, 0.1111], ["H", "4c", 0.3557, 0.25, 0.4278], ["H", "4c", 0.4737, 0.25, 0.8238]], "relaxed_in": "r²SCAN", "starting_structure": "a measured one from the Crystallography Open Database"}, "values": {"infrared_active_lines": 12, "strongest_line_cm-1": 617, "its_intensity_km_per_mol": 1607, "total_intensity_km_per_mol": 5972, "highest_polar_longitudinal_frequency_cm-1": 1204, "lines": [{"frequency_cm-1": 122, "symmetry": "Au", "relative_intensity": null, "raman_active": false, "kinetic_energy": "Ca 98%"}, {"frequency_cm-1": 145, "symmetry": "B3g", "relative_intensity": null, "raman_active": true, "kinetic_energy": "Ca 99%"}, {"frequency_cm-1": 154, "symmetry": "Ag", "relative_intensity": null, "raman_active": true, "kinetic_energy": "Ca 99%"}, {"frequency_cm-1": 173, "symmetry": "B1g", "relative_intensity": null, "raman_active": true, "kinetic_energy": "Ca 99%"}, {"frequency_cm-1": 191, "symmetry": "B1u (∥ c)", "relative_intensity": 0, "raman_active": false, "kinetic_energy": "Ca 99%"}, {"frequency_cm-1": 199, "symmetry": "Ag", "relative_intensity": null, "raman_active": true, "kinetic_energy": "Ca 99%"}, {"frequency_cm-1": 231, "symmetry": "B2g", "relative_intensity": null, "raman_active": true, "kinetic_energy": "Ca 99%"}, {"frequency_cm-1": 236, "symmetry": "B3u (∥ a)", "relative_intensity": 1, "raman_active": false, "kinetic_energy": "Ca 96%"}, {"frequency_cm-1": 272, "symmetry": "B2g", "relative_intensity": null, "raman_active": true, "kinetic_energy": "Ca 100%"}, {"frequency_cm-1": 593, "symmetry": "B1u (∥ c)", "relative_intensity": 87, "raman_active": false, "kinetic_energy": "H 97%", "motion": "stretches Ca–H"}, {"frequency_cm-1": 601, "symmetry": "B3u (∥ a)", "relative_intensity": 67, "raman_active": false, "kinetic_energy": "H 95%", "motion": "stretches Ca–H"}, {"frequency_cm-1": 617, "symmetry": "B2u (∥ b)", "relative_intensity": 100, "raman_active": false, "kinetic_energy": "H 96%", "motion": "stretches Ca–H"}, {"frequency_cm-1": 656, "symmetry": "Au", "relative_intensity": null, "raman_active": false, "kinetic_energy": "H 100%", "motion": "stretches Ca–H"}, {"frequency_cm-1": 685, "symmetry": "B1g", "relative_intensity": null, "raman_active": true, "kinetic_energy": "H 100%", "motion": "stretches Ca–H"}, {"frequency_cm-1": 696, "symmetry": "Ag", "relative_intensity": null, "raman_active": true, "kinetic_energy": "H 100%", "motion": "stretches Ca–H"}, {"frequency_cm-1": 717, "symmetry": "B3u (∥ a)", "relative_intensity": 46, "raman_active": false, "kinetic_energy": "H 98%"}, {"frequency_cm-1": 734, "symmetry": "B3g", "relative_intensity": null, "raman_active": true, "kinetic_energy": "H 100%", "motion": "stretches Ca–H"}, {"frequency_cm-1": 745, "symmetry": "B2g", "relative_intensity": null, "raman_active": true, "kinetic_energy": "H 100%", "motion": "stretches Ca–H"}, {"frequency_cm-1": 774, "symmetry": "Ag", "relative_intensity": null, "raman_active": true, "kinetic_energy": "H 100%"}, {"frequency_cm-1": 780, "symmetry": "B1u (∥ c)", "relative_intensity": 19, "raman_active": false, "kinetic_energy": "H 99%"}, {"frequency_cm-1": 914, "symmetry": "B3u (∥ a)", "relative_intensity": 8, "raman_active": false, "kinetic_energy": "H 100%"}, {"frequency_cm-1": 915, "symmetry": "B2g", "relative_intensity": null, "raman_active": true, "kinetic_energy": "H 99%"}, {"frequency_cm-1": 976, "symmetry": "Au", "relative_intensity": null, "raman_active": false, "kinetic_energy": "H 99%"}, {"frequency_cm-1": 988, "symmetry": "B2g", "relative_intensity": null, "raman_active": true, "kinetic_energy": "H 100%"}, {"frequency_cm-1": 1007, "symmetry": "Ag", "relative_intensity": null, "raman_active": true, "kinetic_energy": "H 100%"}, {"frequency_cm-1": 1017, "symmetry": "B2u (∥ b)", "relative_intensity": 20, "raman_active": false, "kinetic_energy": "H 99%"}, {"frequency_cm-1": 1032, "symmetry": "B1u (∥ c)", "relative_intensity": 0, "raman_active": false, "kinetic_energy": "H 100%", "motion": "stretches Ca–H"}, {"frequency_cm-1": 1039, "symmetry": "Ag", "relative_intensity": null, "raman_active": true, "kinetic_energy": "H 99%", "motion": "stretches Ca–H"}, {"frequency_cm-1": 1048, "symmetry": "B1g", "relative_intensity": null, "raman_active": true, "kinetic_energy": "H 100%"}, {"frequency_cm-1": 1051, "symmetry": "B3g", "relative_intensity": null, "raman_active": true, "kinetic_energy": "H 99%"}, {"frequency_cm-1": 1076, "symmetry": "B1u (∥ c)", "relative_intensity": 24, "raman_active": false, "kinetic_energy": "H 99%", "motion": "stretches Ca–H"}, {"frequency_cm-1": 1119, "symmetry": "B2g", "relative_intensity": null, "raman_active": true, "kinetic_energy": "H 100%", "motion": "stretches Ca–H"}, {"frequency_cm-1": 1168, "symmetry": "B3u (∥ a)", "relative_intensity": 0, "raman_active": false, "kinetic_energy": "H 100%", "motion": "stretches Ca–H"}]}, "ground_state": {"method": "r²SCAN", "program": "our DFT code", "energy_above_hull_meV_per_atom": 0, "magnetic_order": "none"}, "notes_on_the_results": {"notes": ["The second strongest line, at 593 cm⁻¹, is 87% as strong as the strongest, so a small error could make them change places.", "The Born charges, as means over directions and each element's atoms, are 1.98 for Ca and −0.99 for H.", "The remaining notes are on the crystal's structure and ground state.", "Only estimates put some other structures of this formula higher, so one may still be lower. They rest partly on a stored DFT result in VASP's r²SCAN, shifted by a fit to the scale of our DFT code's r²SCAN, and partly on a structure that a learned potential relaxed, and DFT didn't."]}, "run_times": {"this_property": ["Our DFT code, r²SCAN DFPT Γ-point phonons, permittivity and Born charges with their ground state (12 atoms, 60 k-points, further k-points of its own for the field's response): 12 s on 16 vCPUs (AMD EPYC)."]}}